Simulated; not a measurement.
{"formula": "Sr4GaP4", "space_group": "P4_2/nmc", "property": "optical response and colour of a metal", "method": {"name": "r²SCAN+rVV10", "program": "dft", "known_error": "In our tests on 21 metals, its reflectance near 633 nm missed the measured one by 4 percentage points in the median, but by 19 to 28 in copper, TiN and AuAl₂, and in an earlier test by 38 in VN."}, "notes": ["The spectrum is that of independent particles, without local fields or spin–orbit coupling. The free electrons' damping isn't calculated, but taken as 0.1 eV. The transitions between bands are smeared by 0.1 eV, and their lifetimes, which would smooth peaks and dips, are left out.", "A reflectance is a flat surface's at normal incidence, and the colour is that of its mirror reflection in daylight. They and ε are means over polarisations. The film is free-standing and has that mean ε, and the sunlight is AM1.5G. The sphere is far smaller than the wavelength, and a value for a range is a mean over photon energy.", "The lowest plasmon is taken as the first energy at which ε₁ rises through zero with an ε₂ under 2, or under 5 if that zero is sharp. The strongest peak of energy loss can lie far higher. Over 8 eV ε₁ often grazes zero, so the plasmon can be many eV wide, and another zero could have counted. Its energy hasn't been tested against measurement."], "structure": {"origin_choice": 2, "cell": {"a": 8.738, "c": 6.37}, "sites": [["Sr", "8g", 0.25, 0.0179, 0.5608], ["Ga", "2a", 0.75, 0.25, 0.75], ["P", "8g", 0.25, 0.5195, 0.0455]], "relaxed_in": "r²SCAN+rVV10", "starting_structure": "a calculated one from the Alexandria database"}, "values": {"unscreened_plasma_energy_of_free_electrons_eV": 1.73, "least_unscreened_plasma_energy_over_polarisations_eV": 1.62, "polarisation_of_plasmon_and_onset": "none, as they are those of the mean ε", "lowest_plasmon_eV": 13.35, "interband_onset_eV": null, "reflectance_percent": {"450 nm": 26, "550 nm": 25, "633 nm": 23, "650 nm": 22}, "permittivity_at_633_nm": {"ε1": 7.3, "ε2": 2.3}, "interband_ε2": {"0.5 eV": 17, "0.75 eV": 6.5, "1 eV": 3.3, "1.25 eV": 1.5, "1.5 eV": 1.3, "2 eV": 2.4, "3 eV": 5.5, "5 eV": 8.4}, "colour_CIELAB": {"L*": 57, "a*": -1, "b*": -3, "C*": 3}, "sunlight_absorbed_by_an_opaque_piece_percent": 75, "daylight_through_a_10_nm_film_percent": 66, "width_of_hyperbolic_range_eV": 0.0, "absorption_of_a_small_sphere_in_water_um2_per_um3": {"400 to 700 nm": 7.1, "700 to 1350 nm": 7.1}, "mean_interband_ε2_from_800_to_2500_nm": 4.7}, "ground_state": {"method": "r²SCAN+rVV10", "program": "dft", "energy_above_hull_meV_per_atom": 77, "magnetic_order": "none"}, "notes_on_the_results": {"notes": ["The free electrons' plasma energy is 1.73 eV (1.8 across c and 1.6 along c). The mean ε₁ first rises through zero at 1.05 eV, but with an ε₂ of 3.0 that is too damped to count as a plasmon. With such a loss a zero counts only if its width is under a fifth of its energy, and this one's width is 0.42 eV. The lowest zero that is sharp, or has little loss, is the plasmon at 13.35 eV.", "Up to 8 eV, the mean ε₂ of the transitions between bands has a local peak of 8.9 at 5.2 eV. It is already over 1 at 0.3 eV, the lowest energy that is looked at, so no onset is given. A clear window, in which it stays under 1 just above the plasmon, is looked for only where the plasmon lies under 5 eV.", "Between 0.5 and 5 eV, a small sphere of it in water absorbs with its most prominent peak at 0.98 eV, where its cross-section for each volume is 18 μm² per μm³ and ε is −1.6 + 4.1i for the polarisation that absorbs most. By 5 eV that cross-section has risen further, to 37. The sphere's plasmon needs ε₁ near −3.5 and a small ε₂.", "From 5.80 eV to 6.21 eV, ε₁ is negative for one polarisation and positive for another, and that is the widest of several such stretches. But to count as hyperbolic it has to be larger in size than ε₂ in both, and no such range is 0.05 eV wide. Within that stretch it comes nearest at 5.96 eV, where ε is 0.30 + 7.2i across c and −0.62 + 7.2i along c."]}, "run_times": {"this_property": ["r²SCAN+rVV10 single point with independent-particle optics (18 atoms, 175 k-points, 247 bands, k·p interpolation between the k-points): 83 s on 16 vCPUs (Intel Xeon)."]}}